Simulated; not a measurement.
{"material": "Fm-3m TbAs(100) on I4₁md NbAs(001)", "family": "joints between two conductors", "design": {"substrate": "NbAs", "film": "TbAs", "fit": 1}, "method": "One abrupt interface between two stoichiometric slabs in vacuum, at 0 K, with the film strained to the substrate. Indices are on the axes of each space group's standard setting. Each crystal was relaxed beforehand in r²SCAN+rVV10 in VASP. The learned potential PET-MAD ranked its faces and endings, and with D3 chose the arrangement, and but for magnetic metals and some other magnets set the film's thinning and inner displacements and each slab's far face, which DFT holds as they are. On earlier builds of our DFT code (PAW, 480 eV, dipole correction), r²SCAN+rVV10 first relaxed up to 6 Å on each side of the interface, and the same atoms of each slab alone, for up to three pairs of endings. The reported pair is the one that then had the highest work of separation less the cost of its two cuts, which is the potential's less what the bare slabs gain in DFT. The (001) of NbAs is cut with its metal outermost. Wherever its bare slab's outer plane isn't yet wholly of As, the method starts that slab again with its outer bilayer slid and turned over, so that each Nb lies over an atom of As in the next bilayer, and each As over one of Nb. The film is then joined to the substrate again. PET-MAD, with D3, tries 48 placings of the two relaxed slabs as rigid bodies, and r²SCAN+rVV10 relaxes the best. That cell ends 0.17 J/m² below the first, so it's reported, and its positions from the learned potential are that placing's. In the reported joined cell, NbAs's outer plane is wholly of As. The other bare slab is the search's own, and may not be its lowest.", "check_against_measurements": {"summary": "The works were compared with published values for 30 pairs. The 6 pairs of solid elements, whose values rest on estimated surface energies, were 0.27 J/m² off (root mean square), but the 24 of a metal on a carbide, nitride or boride, mostly measured as liquid drops and then raised by 28% (the median by which the solid metals' calculated surface energies exceed their liquids' measured surface tensions), were 1.3 J/m² too high on average, and their differences hardly beat predicting none (1.15 against 1.26 J/m²). The work functions of 41 faces, nearly all of elements, were 0.31 eV off, and 0.11 eV too low on average. Works between other compounds, and the distance, are unchecked. About a fifth of the library was added after this comparison: most of its magnets, ordered alloys and semimetals, every crystal of over 24 atoms, and those with Pr, Nd or a noble gas.", "properties": {"work of separation": {"bar": "missed, with an error in a change of 1.18 J/m², against a bar of 0.45 and 1.44 for predicting no change", "least_change_taken_as_resolved": "1.45 J/m²"}, "contact potential": {"bar": "missed, with an error in a change of 0.41 eV, against a bar of 0.30 and 0.82 for predicting no change", "least_change_taken_as_resolved": "0.45 eV"}}}, "warnings": ["Nothing tests how far the two crystals would react in time, or whether this interface could be grown. Other faces, endings or oxygen contents can give very different values."], "caution": "Some of these results are doubtful; see the notes after them.", "substrate": {"formula": "NbAs", "space_group": "I4_1md", "lattice_lengths_A": [3.454, 3.454, 11.718], "face": "(001)", "cells_in_the_ending": 1, "outer_planes_before_relaxing": "Nb, As at 1.0 Å, Nb at 2.9 Å", "on_the_relaxed_bare_face": "each element's outermost atom lies at a depth of 0.0 Å for As and 1.0 Å for Nb", "bare_work_function_eV": 4.47}, "film": {"formula": "TbAs", "space_group": "Fm-3m", "lattice_lengths_A": [5.824, 5.824, 5.824], "face": "(100)", "cells_in_the_ending": 1, "outer_planes_before_relaxing": "TbAs, TbAs at 2.9 Å", "on_the_relaxed_bare_face": "each element's outermost atom lies at a depth of 0.0 Å for As and 0.1 Å for Tb", "note": "The lattice lengths are the unstrained crystal's, and the bare levels the strained film's.", "bare_work_function_eV": 4.01}, "fit": "9 cells of TbAs(100) on 13 of NbAs(001), with [01-1] along [2-30], in 155.1 Å² and 176 atoms; the film is strained by +0.8% and +0.8% in the plane and +0.0% along its normal", "values": {"work_of_separation_J_per_m2": 0.69, "shortest_distance_across_A": 2.97, "contact_potential_eV": -0.46}, "standard_errors": {}, "definitions": {"work_of_separation_J_per_m2": "The energy to part the interface into two relaxed slabs, with the film still strained.", "shortest_distance_across_A": "The shortest distance between an atom of the substrate and one of the film.", "contact_potential_eV": "The film's work function less the substrate's, on the bare faces that join."}, "search": ["the learned potential PET-MAD, with D3's dispersion, relaxed 32 placings, and has a work of separation of 2.48 J/m² for the first joined cell, against its own bare slabs", "NbAs ends, before relaxing and in one cell of its face, in Nb, As at 1.0 Å, Nb at 2.9 Å", "TbAs ends, before relaxing and in one cell of its face, in TbAs, TbAs at 2.9 Å", "the potential has no spin, and was given Y in place of Tb"], "other_endings": [], "bonding": "shortest distance across 2.97 Å (As–As, the film's atom first); contacts within 1.17 times their covalent radii and 0.7 Å of both atoms' shortest: Tb–As 8.4 per nm² at 2.97–3.66 Å, Tb–Nb 1.3 per nm² at 3.81–3.82 Å", "structure": {"cell_A": [[-10.361, -6.907, 0.0], [6.907, -10.361, 0.0], [0.0, 0.0, 34.56]], "symbols": "As Nb As Nb As Nb As Nb As Nb As Nb As Nb As Nb As Nb As Nb As Nb As Nb As Nb As Nb As Nb As Nb As Nb As Nb As Nb As Nb As Nb As Nb As Nb As Nb As Nb As Nb As Nb As Nb As Nb As Nb As Nb As Nb As Nb As Nb As Nb As Nb As Nb As Nb As Nb As Nb As Nb As Nb As Nb As Nb As Nb As Nb As Nb As Nb As Nb As Nb As Nb As Nb Tb As Tb As Tb As Tb As Tb As Tb As Tb As Tb As Tb As Tb As Tb As Tb As Tb As Tb As Tb As Tb As Tb As Tb As Tb As Tb As Tb As Tb As Tb As Tb As Tb As Tb As Tb As Tb As Tb As Tb As Tb As Tb As Tb As Tb As Tb As Tb As", "substrate_atoms": 104, "positions_from_the_learned_potential_A": [[-5.18, -8.64, 6.69], [-6.91, -10.37, 7.61], [-6.91, -8.64, 9.61], [-5.18, -10.37, 10.59], [-6.91, -10.37, 12.52], [-5.18, -8.64, 13.48], [1.73, -8.64, 16.28], [-3.45, -3.46, 15.28], [-5.18, -5.19, 6.69], [-6.91, -6.91, 7.61], [-6.91, -5.19, 9.61], [-5.18, -6.91, 10.59], [-6.91, -6.91, 12.52], [-5.18, -5.19, 13.48], [-1.73, -15.55, 16.28], [-3.45, -10.37, 15.28], [-1.73, -12.09, 6.69], [-3.45, -13.82, 7.61], [-3.45, -12.09, 9.61], [-1.73, -13.82, 10.59], [-3.45, -13.82, 12.52], [-1.73, -12.09, 13.48], [5.18, -8.64, 16.28], [-3.45, -13.82, 15.28], [-1.73, -8.64, 6.69], [-3.45, -10.37, 7.61], [-3.45, -8.64, 9.61], [-1.73, -10.37, 10.59], [-3.45, -10.37, 12.52], [-1.73, -8.64, 13.48], [-8.63, -8.64, 16.28], [0.0, -10.37, 15.28], [-1.73, -5.19, 6.69], [-3.45, -6.91, 7.61], [-3.45, -5.19, 9.61], [-1.73, -6.91, 10.59], [-3.45, -6.91, 12.52], [-1.73, -5.19, 13.48], [-5.18, -12.09, 16.28], [-6.91, -10.37, 15.28], [-1.73, -1.73, 6.69], [-3.45, -3.46, 7.61], [3.45, -12.09, 9.61], [-1.73, -3.46, 10.59], [-3.45, -3.46, 12.52], [-1.73, -1.73, 13.48], [-1.73, -1.73, 16.28], [0.0, -3.46, 15.28], [1.72, -12.09, 6.69], [0.0, -13.82, 7.61], [0.0, -12.09, 9.61], [-5.18, -3.46, 10.59], [0.0, -13.82, 12.52], [1.73, -12.09, 13.48], [-1.73, -5.19, 16.28], [3.46, -10.37, 15.28], [1.72, -8.64, 6.69], [0.0, -10.37, 7.61], [0.0, -8.64, 9.61], [1.73, -10.37, 10.59], [0.0, -10.37, 12.52], [1.73, -8.64, 13.48], [1.73, -12.09, 16.28], [0.0, -13.82, 15.28], [1.72, -5.19, 6.69], [0.0, -6.91, 7.61], [0.0, -5.19, 9.61], [1.73, -6.91, 10.59], [0.0, -6.91, 12.52], [1.73, -5.19, 13.48], [-5.18, -8.64, 16.28], [0.0, -6.91, 15.28], [-8.64, -8.64, 6.69], [0.0, -3.46, 7.61], [0.0, -1.73, 9.61], [1.73, -3.46, 10.59], [0.0, -3.46, 12.52], [-8.63, -8.64, 13.48], [1.73, -5.19, 16.28], [-6.91, -6.91, 15.28], [-1.73, -15.55, 6.69], [0.0, -0.01, 7.61], [-3.45, -15.55, 9.61], [-8.63, -6.91, 10.59], [0.0, -0.01, 12.52], [-1.73, -15.55, 13.48], [-1.73, -8.64, 16.28], [-3.45, -6.91, 15.28], [5.18, -8.64, 6.69], [3.45, -10.37, 7.61], [3.45, -8.64, 9.61], [5.18, -10.37, 10.59], [3.46, -10.37, 12.52], [5.18, -8.64, 13.48], [-5.18, -5.18, 16.28], [0.0, -0.0, 15.28], [-5.18, -12.09, 6.69], [3.45, -6.91, 7.61], [3.45, -5.19, 9.61], [-5.18, -13.82, 10.59], [3.45, -6.91, 12.52], [-5.18, -12.09, 13.48], [-1.73, -12.09, 16.28], [3.46, -6.91, 15.28], [-3.42, -10.66, 27.73], [-6.31, -10.08, 27.87], [-6.31, -10.08, 24.95], [-3.43, -10.65, 24.92], [-3.43, -10.66, 22.02], [-2.85, -7.78, 22.06], [-6.3, -10.08, 19.24], [-3.43, -10.66, 19.1], [0.03, -8.35, 27.73], [-2.85, -7.78, 27.87], [-2.85, -7.78, 24.95], [0.03, -8.35, 24.92], [0.03, -8.35, 22.02], [0.6, -5.48, 22.06], [-2.85, -7.78, 19.24], [0.03, -8.36, 19.1], [3.48, -6.05, 27.73], [0.6, -5.47, 27.87], [0.6, -5.47, 24.95], [3.48, -6.05, 24.92], [3.48, -6.05, 22.02], [-6.3, -10.08, 22.06], [0.6, -5.48, 19.24], [3.48, -6.05, 19.1], [-1.12, -14.11, 27.73], [-4.0, -13.53, 27.87], [-4.0, -13.53, 24.95], [-1.12, -14.11, 24.92], [-1.12, -14.11, 22.02], [-0.55, -11.23, 22.06], [-4.0, -13.54, 19.24], [-1.12, -14.11, 19.1], [2.33, -11.81, 27.73], [-0.55, -11.23, 27.87], [-0.55, -11.23, 24.95], [2.33, -11.8, 24.92], [2.33, -11.81, 22.02], [2.9, -8.93, 22.06], [-0.55, -11.23, 19.24], [2.33, -11.81, 19.1], [5.78, -9.5, 27.73], [2.9, -8.93, 27.87], [2.9, -8.93, 24.95], [5.78, -9.5, 24.92], [5.78, -9.5, 22.02], [-4.0, -13.53, 22.06], [2.91, -8.93, 19.24], [5.78, -9.51, 19.1], [-5.73, -7.2, 27.73], [-8.61, -6.63, 27.87], [-8.61, -6.62, 24.95], [-5.73, -7.2, 24.92], [-5.73, -7.2, 22.02], [-5.15, -4.32, 22.06], [-8.61, -6.63, 19.24], [-5.73, -7.2, 19.1], [-2.27, -4.9, 27.73], [-5.15, -4.32, 27.87], [-5.15, -4.32, 24.95], [-2.27, -4.9, 24.92], [-2.28, -4.9, 22.02], [-1.7, -2.02, 22.06], [-5.15, -4.33, 19.24], [-2.28, -4.9, 19.1], [1.18, -2.6, 27.73], [-1.7, -2.02, 27.87], [-1.7, -2.02, 24.95], [1.18, -2.6, 24.92], [1.18, -2.6, 22.02], [-8.61, -6.63, 22.06], [-1.7, -2.02, 19.24], [1.18, -2.6, 19.1]], "relaxed_positions_A": [[-5.18, -8.64, 6.69], [-6.91, -10.37, 7.61], [-6.91, -8.64, 9.61], [-5.18, -10.37, 10.59], [-6.91, -10.37, 12.53], [-5.18, -8.64, 13.48], [1.7, -8.67, 16.29], [-3.46, -3.45, 15.25], [-5.18, -5.19, 6.69], [-6.91, -6.91, 7.61], [-6.91, -5.19, 9.61], [-5.18, -6.91, 10.59], [-6.9, -6.91, 12.53], [-5.18, -5.18, 13.49], [-1.77, -15.52, 16.31], [-3.45, -10.36, 15.33], [-1.73, -12.09, 6.69], [-3.45, -13.82, 7.61], [-3.45, -12.09, 9.61], [-1.73, -13.82, 10.59], [-3.45, -13.82, 12.53], [-1.72, -12.09, 13.49], [5.2, -8.64, 16.28], [-3.48, -13.81, 15.28], [-1.73, -8.64, 6.69], [-3.45, -10.37, 7.61], [-3.45, -8.64, 9.61], [-1.73, -10.37, 10.59], [-3.45, -10.37, 12.53], [-1.73, -8.64, 13.48], [-8.61, -8.65, 16.29], [-0.02, -10.39, 15.25], [-1.73, -5.19, 6.69], [-3.45, -6.91, 7.61], [-3.45, -5.19, 9.61], [-1.73, -6.91, 10.59], [-3.46, -6.91, 12.52], [-1.71, -5.18, 13.44], [-5.2, -12.08, 16.33], [-6.89, -10.36, 15.27], [-1.73, -1.73, 6.69], [-3.45, -3.46, 7.61], [3.45, -12.09, 9.61], [-1.73, -3.46, 10.59], [-3.45, -3.46, 12.51], [-1.72, -1.74, 13.48], [-1.74, -1.72, 16.28], [-0.01, -3.46, 15.28], [1.72, -12.09, 6.69], [0.0, -13.82, 7.61], [0.0, -12.09, 9.61], [-5.18, -3.46, 10.59], [-0.01, -13.83, 12.53], [1.72, -12.1, 13.44], [-1.73, -5.2, 16.24], [3.46, -10.36, 15.26], [1.72, -8.64, 6.69], [0.0, -10.37, 7.61], [0.0, -8.64, 9.61], [1.73, -10.37, 10.59], [-0.0, -10.36, 12.52], [1.74, -8.64, 13.48], [1.72, -12.08, 16.25], [0.02, -13.83, 15.3], [1.72, -5.19, 6.69], [0.0, -6.91, 7.61], [0.0, -5.19, 9.61], [1.73, -6.91, 10.59], [0.0, -6.92, 12.52], [1.72, -5.19, 13.49], [-5.18, -8.62, 16.3], [0.02, -6.9, 15.27], [-8.64, -8.64, 6.69], [0.0, -3.46, 7.61], [0.0, -1.73, 9.61], [1.73, -3.46, 10.59], [0.01, -3.45, 12.52], [-8.63, -8.62, 13.47], [1.75, -5.15, 16.31], [-6.93, -6.9, 15.29], [-1.73, -15.55, 6.69], [0.0, -0.01, 7.61], [-3.45, -15.55, 9.61], [-8.63, -6.91, 10.59], [-0.0, -0.0, 12.52], [-1.72, -15.56, 13.49], [-1.69, -8.64, 16.3], [-3.44, -6.93, 15.25], [5.18, -8.64, 6.69], [3.45, -10.37, 7.61], [3.45, -8.64, 9.61], [5.18, -10.37, 10.59], [3.45, -10.37, 12.52], [5.17, -8.64, 13.46], [-5.14, -5.21, 16.29], [0.01, -0.02, 15.28], [-5.18, -12.09, 6.69], [3.45, -6.91, 7.61], [3.45, -5.19, 9.61], [-5.18, -13.82, 10.59], [3.45, -6.9, 12.53], [-5.18, -12.09, 13.5], [-1.74, -12.12, 16.31], [3.44, -6.93, 15.31], [-3.42, -10.66, 27.7], [-6.3, -10.09, 27.84], [-6.3, -10.09, 24.92], [-3.42, -10.66, 24.89], [-3.43, -10.66, 21.96], [-2.86, -7.79, 22.0], [-6.28, -10.09, 19.04], [-3.42, -10.64, 19.03], [0.03, -8.36, 27.7], [-2.85, -7.78, 27.84], [-2.85, -7.78, 24.92], [0.03, -8.36, 24.89], [0.02, -8.36, 22.0], [0.61, -5.48, 22.02], [-2.85, -7.79, 19.1], [0.03, -8.34, 19.13], [3.48, -6.06, 27.7], [0.6, -5.48, 27.84], [0.6, -5.48, 24.92], [3.48, -6.06, 24.89], [3.49, -6.06, 21.98], [-6.3, -10.1, 21.97], [0.59, -5.48, 19.14], [3.47, -6.1, 19.08], [-1.12, -14.12, 27.7], [-4.0, -13.54, 27.84], [-4.0, -13.54, 24.92], [-1.12, -14.11, 24.89], [-1.13, -14.11, 21.99], [-0.56, -11.23, 22.0], [-4.01, -13.54, 19.04], [-1.08, -14.11, 19.1], [2.33, -11.81, 27.7], [-0.55, -11.24, 27.84], [-0.55, -11.24, 24.92], [2.33, -11.81, 24.89], [2.32, -11.81, 22.02], [2.91, -8.94, 22.02], [-0.55, -11.25, 19.09], [2.35, -11.8, 19.14], [5.79, -9.51, 27.7], [2.9, -8.94, 27.84], [2.9, -8.93, 24.92], [5.78, -9.51, 24.89], [5.8, -9.5, 22.01], [-3.99, -13.53, 21.97], [2.91, -8.93, 19.13], [5.82, -9.54, 19.12], [-5.73, -7.21, 27.7], [-8.61, -6.63, 27.84], [-8.61, -6.63, 24.92], [-5.73, -7.21, 24.89], [-5.74, -7.22, 21.99], [-5.15, -4.33, 22.04], [-8.61, -6.64, 19.09], [-5.77, -7.19, 19.11], [-2.27, -4.91, 27.7], [-5.15, -4.33, 27.84], [-5.15, -4.33, 24.92], [-2.27, -4.91, 24.89], [-2.28, -4.92, 22.02], [-1.7, -2.03, 22.06], [-5.15, -4.32, 19.19], [-2.3, -4.9, 19.14], [1.18, -2.6, 27.7], [-1.7, -2.03, 27.84], [-1.7, -2.03, 24.92], [1.18, -2.6, 24.89], [1.19, -2.6, 22.01], [-8.61, -6.63, 22.01], [-1.7, -2.03, 19.24], [1.15, -2.63, 19.12]], "largest_force_eV_per_A": 0.054}, "notes_on_the_results": {"warnings": ["TbAs has few states at its Fermi level, which its faces, strain or doping can therefore move, and it's calculated without spin–orbit coupling.", "The joined cell has rearranged, moving an atom of Nb in NbAs by 2.1 Å, and another search could end elsewhere.", "Alone, the slab of NbAs has rearranged, moving an atom of Nb by 2.1 Å, much as in the joined cell. Its bare levels are that slab's, and the work is measured against it.", "The 4f electrons of Tb are held in the core, as for a trivalent atom. The earlier builds, which ran the first relaxations and any first HSE06 run, had pslibrary's PAW files with an added f projector that was set by agreement with VASP.", "The new slab is one more start, and not a search of the face's reconstructions, and the second joined cell is one more placing. A lower joined cell would have a higher work, and could have another line-up and dipole. The comparison with measurements had each search's own bare slabs and joined cell, so it doesn't test a work that is found this way."]}, "run_times": ["structure search with the learned potential PET-MAD and D3 (176 atoms): 339 s on 16 vCPUs (AMD EPYC).", "r²SCAN+rVV10 relaxation of a slab in our DFT code, 3 runs (72 to 176 atoms): 43 to 1,352 s each on 16 vCPUs (Intel Xeon).", "r²SCAN+rVV10 single point of a slab in our DFT code (176 atoms): 617 s on 60 vCPUs (Intel Xeon).", "r²SCAN+rVV10 single point of a slab in our DFT code, 2 runs (72 to 104 atoms): 74 to 520 s each on 16 vCPUs (Intel Xeon).", "r²SCAN+rVV10 single point of a slab in our DFT code, 2 runs (176 atoms): 307 to 430 s each on 32 vCPUs (AMD EPYC, Intel Xeon).", "r²SCAN+rVV10 single point of a slab in our DFT code, 2 runs (104 atoms): 144 to 283 s each on 16 vCPUs (AMD EPYC, Intel Xeon).", "r²SCAN+rVV10 single point of a slab in our DFT code (72 atoms): 65 s on 8 vCPUs (AMD EPYC).", "r²SCAN+rVV10 relaxation of a slab in our DFT code, 2 runs (104 to 176 atoms): 144 to 365 s each on 16 vCPUs (AMD EPYC, Intel Xeon).", "search of a film's placings with the learned potential PET-MAD and D3 (176 atoms): 39 s on 16 vCPUs (Intel Xeon)."]}